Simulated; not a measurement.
{"formula": "Mg3In2Ga2", "space_group": "P-1", "property": "Bader charges", "method": {"name": "r²SCAN, with Bader's analysis of the density", "program": "our DFT code", "known_error": "In our tests on over 100 crystals, our DFT code's and VASP's mean charges of an element differed by 0.01 e in the median, and by about 0.3 e at most, in perchlorates, where our DFT code's match a calculation with all the electrons."}, "notes": ["A Bader charge is not an oxidation state: in a salt it's usually smaller, and in an alloy it also counts how the atoms share the space.", "Our own script averages the atoms' charges, and gives any maximum of the density on a bond between two like atoms of a non-metal or metalloid to those atoms.", "Electrons between the atoms, as in an electride, count as an atom's unless the density has a maximum there."], "caution": "The crystal's structure or ground state is in some doubt; see the notes after the results.", "structure": {"cell": {"a": 4.454, "b": 5.711, "c": 6.775, "alpha": 73.81, "beta": 81.28, "gamma": 66.41}, "sites": [["Mg", "1a", 0, 0, 0], ["Mg", "2i", 0.3048, 0.457, 0.8242], ["In", "2i", 0.3908, 0.1107, 0.2752], ["Ga", "2i", 0.0754, 0.7079, 0.4064]], "relaxed_in": "r²SCAN", "starting_structure": "a calculated one from the Alexandria database"}, "values": {"mean_charges_e": {"Mg": 1.4, "In": -1.14, "Ga": -0.96}, "mean_basin_volumes_Å3": {"Mg": 8.4, "In": 35.3, "Ga": 27.8}}, "ground_state": {"method": "r²SCAN", "program": "our DFT code", "energy_above_hull_meV_per_atom": 94, "magnetic_order": "none"}, "notes_on_the_results": {"notes": ["The remaining notes are on the crystal's structure and ground state.", "The crystal's relaxation moved far from the starting structure."]}, "run_times": {"this_property": ["Our DFT code, r²SCAN single point with Bader charges (7 atoms, 600 k-points): 16 s on 16 vCPUs (Intel Xeon)."]}}